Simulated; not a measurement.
{"formula": "LaMgAg2Al2", "space_group": "P-3m1", "property": "relaxed structure and formation energy", "method": {"name": "r²SCAN", "program": "dft", "known_error": "On alloys and other crystals with few anions or none in our tests, it missed measured formation enthalpies by 0.05 eV per atom and volumes by 1.5% on average. Its competing phases and elements may have used any of our builds. Put on one zero, their energies agreed within 0.13 meV per atom in nine of ten, but about one magnetic run in fifty ended in another state."}, "notes": ["A learned potential took the relaxation's first steps, and DFT finished it. No distortion of lower symmetry was looked for, except any that an order of spins or orbitals brings, so the crystal may be unstable against one.", "The hull is built from a list of measured and predicted phases of these elements, in the same method. Most of those were relaxed by a learned potential and then loosely by DFT, which in a few left the potential's cell as it was.", "In our tests the cohesive energies of 22 transition metals missed by 0.4 eV per atom on average, and a compound carries its elements' errors in proportion.", "The states at the Fermi level are averaged over about 0.1 eV.", "The formation energy is relative to double hcp La, hcp Mg, fcc Ag and fcc Al.", "Our list of phases has no other structure of this formula, so none was compared."], "values": {"formation_energy_eV_per_atom": -0.313, "energy_above_hull_meV_per_atom": 69, "cohesive_energy_eV_per_atom": 3.41, "band_gap_eV": 0.0, "states_at_fermi_level_per_eV_per_atom": 0.57, "unenhanced_sommerfeld_coefficient_mJ_per_K2_per_mol_of_atoms": 1.35, "density_g_per_cm3": 5.55, "volume_Å3_per_atom": 21.58, "magnetic_order": "none", "dimensions_of_bonding": 3, "is_polar": false, "nearest_neighbours_Å": {"Ag–Al": 2.61, "Mg–Ag": 2.93, "La–Al": 3.37}, "neighbours": {"La": "6 Al at 3.37 Å, 6 Ag at 3.50 Å and 2 Mg at 3.68 Å", "Mg": "6 Ag at 2.93 Å, 6 Al at 3.03 Å and 2 La at 3.68 Å", "Ag": "4 Al (3 at 2.61 and 1 at 2.88 Å), 3 Mg at 2.93 Å and 3 La at 3.50 Å", "Al": "4 Ag (3 at 2.61 and 1 at 2.88 Å), 3 Mg at 3.03 Å and 3 La at 3.37 Å"}, "shortest_distances_of_other_pairs_Å": {"Ag–Ag": 3.73}, "lowest_mixture_of_other_formulas": [{"formula": "La3Ag2Al7", "space_group": "R-3m", "share_of_atoms": 0.4, "formation_energy_eV_per_atom": -0.496, "structure_is_by_analogy": true}, {"formula": "LaMg2Ag4", "space_group": "I4/mmm", "share_of_atoms": 0.233, "formation_energy_eV_per_atom": -0.273, "structure_is_from": "OQMD"}, {"formula": "MgAg", "space_group": "Pm-3m", "share_of_atoms": 0.2, "formation_energy_eV_per_atom": -0.211, "structure_is_from": "the Materials Project"}, {"formula": "LaAgAl3", "space_group": "I4mm", "share_of_atoms": 0.167, "formation_energy_eV_per_atom": -0.47, "structure_is_by_analogy": true}], "energy_above_that_mixture_meV_per_atom": 69}, "structure": {"cell": {"a": 4.507, "c": 7.361}, "sites": [["La", "1a", 0, 0, 0], ["Mg", "1b", 0, 0, 0.5], ["Ag", "2d", "1/3", "2/3", 0.3181], ["Al", "2d", "1/3", "2/3", 0.71]], "relaxed_in": "r²SCAN", "before_relaxation": {"source": "a calculated one from the Alexandria database", "space_group": "P-3m1", "cell": {"a": 4.525, "c": 7.385}, "sites": [["La", "1a", 0, 0, 0], ["Mg", "1b", 0, 0, 0.5], ["Ag", "2d", "1/3", "2/3", 0.3153], ["Al", "2d", "1/3", "2/3", 0.7158]]}}, "notes_on_the_results": {"notes": ["No lower state came from starting with parallel or opposed spins."]}, "run_times": {"relaxation_and_ground_state": ["The learned potential PET-MAD, first guess at the structure, which DFT may not use (6 atoms): 13 s on 4 vCPUs (AMD EPYC).", "r²SCAN single point, 7 runs: from 6 s (6 atoms, 288 k-points, light settings) to 11 s (12 atoms, 144 k-points, spin-polarised, light settings) on 4 vCPUs, summing to 59 s.", "r²SCAN single point, 2 runs (12 atoms, 144 k-points, spin-polarised, light settings): 8 to 10 s each on 16 vCPUs.", "r²SCAN relaxation (6 atoms, 320 k-points, 5 steps): 10 s on 4 vCPUs (AMD EPYC).", "r²SCAN single point with band energies (6 atoms, 450 k-points, bands at 202 k-points): 18 s on 4 vCPUs (Intel Xeon).", "Together these used 11 vCPU-minutes."]}}